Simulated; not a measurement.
{"formula": "FeOCl", "space_group": "Pmmn", "property": "the elastic constants, and the bulk, shear and Young's moduli", "method": {"name": "small strains, starting from the crystal as relaxed in r²SCAN+D3", "program": "our DFT code", "run_in": "r²SCAN+D3", "as_run": ["Our DFT code strained the relaxed crystal, in r²SCAN+D3."], "by_quantity": ["bulk modulus: r²SCAN+D3, Hill's mean"], "in_general": "The cell is strained slightly along each independent direction, its atoms are relaxed, and the elastic constants are read from the stresses, in the ground state's own method and magnetic order. The moduli are Hill's means for a dense polycrystal at 0 K. They say how a perfect crystal gives at first, and nothing of when it yields or breaks. Our DFT code, VASP or ABINIT gives the forces and stresses, and our own scripts fit the constants to them. Outside our DFT code they also relax the atoms, and they correct VASP's stress for its cutoff."}, "notes": ["Our DFT code strained the relaxed crystal, in r²SCAN+D3."], "caution": "Some of these results are doubtful; see the notes after them.", "structure": {"origin_choice": 2, "cell": {"a": 3.318, "b": 3.726, "c": 7.916}, "sites": [["Fe", "2a", 0.25, 0.25, 0.1157], ["O", "2b", 0.25, 0.75, 0.0479], ["Cl", "2b", 0.25, 0.75, 0.6715]], "relaxed_in": "r²SCAN+D3", "starting_structure": "a measured one from the Crystallography Open Database"}, "values": {"bulk_modulus_in_GPa": 41, "shear_modulus_in_GPa": 26, "Young's_modulus_in_GPa": 65}, "notes_on_the_results": {"notes": ["Elastic constants in GPa (atoms relaxed under strains of about 1%, x along a and y in the plane of a and b, averaged over magnetic domains): C₁₁ = 151, C₁₂ = 55.4, C₁₃ = 13.3, C₂₂ = 149, C₂₃ = 11.8, C₃₃ = 30.0, C₄₄ = 11.5, C₅₅ = 13.3, C₆₆ = 56.1.", "A polycrystal, by Hill's mean: bulk modulus 40.9 GPa, shear modulus 26.2 GPa, Young's modulus 64.7 GPa, Poisson's ratio 0.24. The crystal is so anisotropic that the mean is only a rough guide, since Reuss's and Voigt's bounds put the bulk modulus between 27.2 and 54.6 GPa and the shear modulus between 19.5 and 32.9 GPa."]}, "run_times": {"this_calculation": ["Our DFT code, r²SCAN+D3 relaxation in a fixed cell for the elastic constants, 9 runs (12 atoms, 96 k-points, spin-polarised): from 7 s (1 step) to 44 s (6 steps) on 16 vCPUs (AMD EPYC), summing to 3.4 min."]}}